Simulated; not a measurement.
{"formula": "K3Np2O5F2", "space_group": "I4/mmm", "property": "effective masses", "method": {"name": "r²SCAN without spin–orbit coupling or phonons, as the bare bands' conductivity masses, averaged over each edge's carriers at 300 K", "program": "The DFT code and BoltzTraP2 26.3.1"}, "notes": ["A carrier's mass is the harmonic mean over directions.", "The distance to the next band is the least at one k-point, among the states within 0.1 eV of the edge.", "The masses are averaged over magnetic domains.", "A density-of-states mass is that of one band with both spins which would hold as many carriers.", "The moments are held in their order, which a real crystal may have lost at 300 K. Another order, even of nearly the same energy, can halve or double a heavy mass.", "Values are capped at 50 mₑ. A heavier mass is only rough, and the interpolation's noise can make it far too light.", "In reality an actinide's 5f bands are much changed by spin–orbit coupling and by correlation, which are left out, so the figures for any edge that is made of them are only a rough guide.", "The remaining notes are on the crystal's structure and ground state.", "A partly filled 5f shell has several states in r²SCAN, and a calculation can end in one that is up to 0.1 eV per atom above the lowest, with another gap and another ranking of the magnetic orders.", "The ground state's moments on neptunium are the spins alone, without the orbital moments that spin–orbit coupling brings. The real moments on neptunium, and their order, may be quite different, or they may vanish.", "r²SCAN puts the filled 5f levels of neptunium too high and the empty ones too low, so the real gap may be much wider than r²SCAN's, as it was by 1.5 to 2 eV in our tests of three dioxides.", "With spin–orbit coupling a gap in r²SCAN is usually too narrow, so it needn't be nearer the real one than the gap without.", "r²SCAN can choose the wrong magnetic order, or give one to a crystal that really has none."], "caution": "Some of these results are doubtful; see the notes after them.", "values": {"electron_mass_mₑ": 6.7, "electron_masses_by_direction_mₑ": {"in the ab plane": 4.5, "along c": "over 50"}, "electron_density_of_states_mass_mₑ": 6.3, "effective_density_of_conduction_states_at_300_K_per_cm3": 4e+20, "distance_to_the_next_conduction_band_of_its_spin_eV": 0.0, "distance_to_the_conduction_bottom_of_the_other_spin_eV": 0.6, "hole_mass_mₑ": 7.7, "hole_masses_by_direction_mₑ": {"in the ab plane": 5.2, "along c": "over 50"}, "hole_density_of_states_mass_mₑ": 5.5, "effective_density_of_valence_states_at_300_K_per_cm3": 3.2e+20, "distance_to_the_next_valence_band_of_its_spin_eV": 0.0, "distance_to_the_valence_top_of_the_other_spin_eV": 1.87}, "structure": {"cell": {"a": 4.297, "c": 22.662}, "sites": [["K", "2a", 0, 0, 0], ["K", "4e", 0, 0, 0.1872], ["Np", "4e", 0, 0, 0.4046], ["O", "2b", 0, 0, 0.5], ["O", "8g", 0, 0.5, 0.1004], ["F", "4e", 0, 0, 0.3015]], "relaxed_in": "r²SCAN", "starting_structure": "a calculated one from the Alexandria database"}, "ground_state": {"method": "r²SCAN", "program": "dft", "energy_above_hull_meV_per_atom": 67, "magnetic_order": "ferromagnetic", "kind_of_order_is_decided_in_this_method": false}, "notes_on_the_results": {"notes": ["Electrons: 4.45 mₑ in the ab plane and 1000 along c, with a harmonic mean of 6.66. Their density-of-states mass, that of one band with both spins which would hold as many carriers as all their valleys do, is 6.31 mₑ. At the edge's own wavevector, the next band of its spin lies 0.18 eV higher. Among the states within 0.1 eV of the edge, that vertical distance falls to zero. The other spin's edge lies about 0.60 eV higher.", "Holes: 5.22 mₑ in the ab plane and 140 along c, with a harmonic mean of 7.69. Their density-of-states mass, that of one band with both spins which would hold as many carriers as all their valleys do, is 5.49 mₑ. At the edge's own wavevector, the next band of its spin lies 0.19 eV lower. Among the states within 0.1 eV of the edge, that vertical distance falls to zero. The other spin's edge lies about 1.87 eV lower.", "The gap of these bands, 0.80 eV, is well under HSE06's, 2.62, so their edges may be other states than the real ones, or have other shapes.", "The magnetic cell is twice as large as the crystal's primitive cell. That folds the bands, so the next band can be the same one, brought from another wavevector.", "The remaining notes are on the crystal's structure and ground state.", "The magnetic order is undecided, since an order that lay near or below parallel spins in rougher runs has no final run on this structure.", "The gap depends on the magnetic order: on the k-points of the final runs in r²SCAN, an order with opposed spins at +5.8 meV per Np has a gap about 0.4 eV wider than the given order's.", "A distortion to a lower symmetry strains the crystal by up to 0.3% and shifts atoms by up to 0.06 Å, which is averaged out in the structure that is given."], "on_the_method": {"known_error": "We have no test on magnets or on bands as narrow as its electrons' and holes', whose masses depend strongly on the functional, and whose real carriers often hop as small polarons."}}, "run_times": {"this_property": ["r²SCAN single point with band energies, 5 runs (24 atoms, 100 k-points, spin-polarised): from 84 s (bands at 35 k-points) to 4.4 min (bands at 320 k-points) on 16 vCPUs, summing to 13 min.", "BoltzTraP2, band interpolation and Boltzmann transport (24 atoms, 16 bands, 457 irreducible k-points): 5 s on 4 vCPUs (AMD EPYC).", "Together these used 3.6 vCPU-hours."]}}